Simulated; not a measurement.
{"about": "The threshold displacement energy is the least kinetic energy that one atom of a crystal has to be given for a defect to be left behind. It decides which ions and electrons damage the crystal in plasma etching, ion implantation and electron microscopy, and it depends strongly on the direction of the kick.", "case": "N, bonded to 3 Si, in Si2N2O (sinoite structure), kicked in one direction (about 3° off the line of one of its bonds, towards that neighbour, 3° from pointing at a bonded neighbour)", "series": ["Displacing N, bonded to 3 Si, in Si2N2O (sinoite structure), as the kick's direction (indexed in axes of about 8.9, 5.5 and 4.8 Å) changes", "Displacing an atom X, bonded to 3 A, in crystals A2X2Z of the sinoite structure, with the kick's direction fixed (about 3° off the line of one of its bonds, towards that neighbour, 3° from pointing at a bonded neighbour), as the crystal changes"], "method": "Born–Oppenheimer molecular dynamics in r²SCAN, in VASP (plane waves to 400 eV, the PAW files Si_GW, N_GW_new, O_GW_new, the Γ point alone, no spin, and Gaussian smearing of 0.1 eV), in a cell of 200 atoms at the lattice constants of r²SCAN. One atom of the relaxed crystal is given the kick, and our own velocity Verlet integrator moves the atoms on VASP's forces. Friction on the half of the atoms that lie farthest from the kick stands in for the rest of the crystal. A trajectory ends once every atom is back on a site of its own element, though not necessarily its first one, or once the damage has stopped changing. What is left is then relaxed, and counts as damage if an atom is still out of place and the cell lies over 0.5 eV above the perfect one. The kick is raised in strides of 20%, or more while no atom gets far, and the first stride that leaves damage is halved. Where an atom first went over 1.8 bonds and came back, at under two thirds of the threshold, the kicks 9.5% on either side are tried too. In this direction the damage was watched three times as long as in others, since that of one kick had healed, or seemed to change, after the usual time.", "limits": "The nuclei are classical and start at rest, with no thermal or zero-point motion, which would blur the threshold. The electrons stay in their lowest state without spin, so excited states and doping play no part. The cell as a whole is neutral, though a vacancy and an interstitial in it can take opposite charges. Damage counts as lasting if it's still there at the end, however small the barrier to its healing, so much of it may not survive at room temperature. A stronger kick doesn't always leave more damage, and a narrow window of damage can be missed between the kicks that were tried, or below them.", "tests_of_the_method": "The cell's size, the friction and the rules for ending a trajectory were tested without DFT, on 180 thresholds in eight classical models of Si, diamond, SiC, GaN, CdTe, quartz and MgO, against longer runs in cells of about 4,000 atoms with no friction, and with the damage relaxed in both. Of the thresholds for any damage, 60% were the same and 86% within 20%, but 8% differed by over a factor of 1.5, and those for a vacancy and an interstitial did about as well. In the same models a search in steps of 9.5% found a lower window of damage in a tenth of the cases, a median 30% lower. The PAW files' errors at short range are from two free atoms' energy in r²SCAN, in VASP at 400 eV, less that with all electrons, in PySCF. Of 24 relaxed vacancy–interstitial pairs that were drawn at random (in Al2O3, AlN, GaAs, Ge, MgO, Si3N4, SiC, SiGe, SiO2), and run for 0.5 ps at about 250 K, 24 lasted. ", "lab_check": "In oxides this method missed its check against measurements. It sets r²SCAN's least threshold for a vacancy and an interstitial, over 10 to 16 directions, against one study's least threshold for each atom, as measured by irradiation with electrons: Al in Al2O3, 16.4 against 18 eV (−9%, Radiation Effects 74, 181 (1983)); O in Al2O3, 21.6 against 76 eV (−72%, Radiation Effects 74, 181 (1983)); O in MgO, 19.7 against 49 eV (−60%, J. Chem. Phys. 90, 807 (1989)). Other measurements for O in Al2O3 run from 40 to 90 eV. The median error is 60%, against a pass mark of 25%. Of the 3 pairs whose measured values differ by a factor of 1.5 or more, 3 are in the right order, against a mark of 80%, and the error in their log ratios is 81% of those ratios' size, against a mark of 50%. That is 3 of the 6 atoms that were planned, and the rest were left out for their cost and their little use in chips. Our damage may be among any element and has to last only a picosecond or less, whereas a measurement is put down to one element, and sees only defects that last far longer. The cause of the miss isn't known. These lowest pairs were each run for 0.5 ps at about 280 K and at 890 K. That of O in Al2O3 healed in one of its two runs, but the next lowest, at 23.7 eV, lasted, as did the other two.", "crystal_in_r²SCAN": {"name": "Si2N2O (sinoite structure)", "axes_in_which_directions_are_indexed_Å": {"a": [8.882, 0.0, 0.0], "b": [0.0, 5.493, 0.0], "c": [0.0, 0.0, 4.853]}, "volume_per_atom_Å³": 11.84, "masses_Da": {"Si": 28.08, "N": 14.01, "O": 16.0}, "shortest_distance_between_the_supercell's_images_Å": 14.3, "the_struck_atom's_bonds_Å": {"Si": [1.72, 1.72, 1.73]}, "the_struck_atom's_Bader_charge": -2.3, "mean_Bader_charges": {"Si": 3.12, "N": -2.3, "O": -1.63}}, "direction": {"name": "about 3° off the line of one of its bonds, towards that neighbour, 3° from pointing at a bonded neighbour", "unit_vector": [-0.225, -0.037, -0.974], "atoms_near_its_line": [{"element": "Si", "ahead_Å": 1.72, "aside_Å": 0.09}, {"element": "N", "ahead_Å": 2.28, "aside_Å": 1.7}, {"element": "N", "ahead_Å": 2.31, "aside_Å": 1.55}, {"element": "O", "ahead_Å": 2.34, "aside_Å": 1.5}, {"element": "N", "ahead_Å": 4.73, "aside_Å": 1.1}]}, "threshold_displacement_energy_in_r²SCAN": {"for_any_lasting_damage": {"eV": 70.8, "between_eV": [67.5, 74.0]}, "for_a_vacancy_and_an_interstitial": {"eV": 70.8, "between_eV": [67.5, 74.0]}, "about": "Each is the middle of the two kicks that it lies between. The second needs an empty site: one that is left over when as many sites as possible are each given an atom of their own, within 0.8 of their shortest bond, or 0.65 for an atom of another element that has a nearer site. In this open network, an atom with up to four neighbours also fills its first site while it keeps half of them, and has no bond to its own element. And a left-over site with up to four neighbours counts as empty only if the changes in all the atoms' coordination numbers, taken without sign and with 2 more for each bond between anions, add up to more than its own number of neighbours. Otherwise the network is taken to have only switched bonds. The second is usually sought up to three times the first, or 153 eV. The first also counts switched bonds and swapped atoms, if they cost over 0.5 eV. Either counts damage among any of the crystal's elements, and not only the struck one."}, "kicks_tried_in_r²SCAN": [{"kick_eV": 11.9, "outcome": "no damage: the crystal healed", "farthest_move_of_the_struck_atom_Å": 0.6, "most_kinetic_energy_of_another_atom_eV": 6.0, "fs": 136, "steps": 59, "drift_in_energy_as_percent_of_the_kick": 1.5}, {"kick_eV": 14.3, "outcome": "no damage: the crystal healed", "farthest_move_of_the_struck_atom_Å": 0.7, "most_kinetic_energy_of_another_atom_eV": 7.6, "fs": 137, "steps": 63, "drift_in_energy_as_percent_of_the_kick": 1.1}, {"kick_eV": 17.2, "outcome": "no damage: the crystal healed", "farthest_move_of_the_struck_atom_Å": 0.87, "most_kinetic_energy_of_another_atom_eV": 9.5, "fs": 140, "steps": 70, "drift_in_energy_as_percent_of_the_kick": 1.2}, {"kick_eV": 20.6, "outcome": "no damage: the crystal healed", "farthest_move_of_the_struck_atom_Å": 1.03, "most_kinetic_energy_of_another_atom_eV": 11.9, "fs": 139, "steps": 74, "drift_in_energy_as_percent_of_the_kick": 0.6}, {"kick_eV": 24.8, "outcome": "no damage: the crystal healed", "farthest_move_of_the_struck_atom_Å": 1.09, "most_kinetic_energy_of_another_atom_eV": 14.8, "fs": 138, "steps": 77, "drift_in_energy_as_percent_of_the_kick": 0.4}, {"kick_eV": 29.7, "outcome": "no damage: the crystal healed", "farthest_move_of_the_struck_atom_Å": 1.23, "most_kinetic_energy_of_another_atom_eV": 18.4, "fs": 183, "steps": 92, "drift_in_energy_as_percent_of_the_kick": -0.1}, {"kick_eV": 32.6, "outcome": "no damage: the crystal healed", "farthest_move_of_the_struck_atom_Å": 1.31, "most_kinetic_energy_of_another_atom_eV": 20.5, "fs": 624, "steps": 218, "drift_in_energy_as_percent_of_the_kick": -0.9}, {"kick_eV": 35.7, "outcome": "no damage: the crystal healed", "farthest_move_of_the_struck_atom_Å": 1.39, "most_kinetic_energy_of_another_atom_eV": 22.8, "fs": 375, "steps": 154, "drift_in_energy_as_percent_of_the_kick": 0.0}, {"kick_eV": 39.1, "outcome": "no damage: the crystal healed", "farthest_move_of_the_struck_atom_Å": 1.49, "most_kinetic_energy_of_another_atom_eV": 25.4, "fs": 237, "steps": 117, "drift_in_energy_as_percent_of_the_kick": 0.8}, {"kick_eV": 42.8, "outcome": "no damage: the crystal healed", "farthest_move_of_the_struck_atom_Å": 1.66, "most_kinetic_energy_of_another_atom_eV": 28.2, "fs": 226, "steps": 121, "drift_in_energy_as_percent_of_the_kick": -0.3}, {"kick_eV": 51.4, "outcome": "no damage: the crystal healed", "farthest_move_of_the_struck_atom_Å": 2.92, "most_kinetic_energy_of_another_atom_eV": 34.9, "fs": 573, "steps": 244, "drift_in_energy_as_percent_of_the_kick": -0.2}, {"kick_eV": 61.6, "outcome": "no damage: the crystal healed", "farthest_move_of_the_struck_atom_Å": 3.07, "most_kinetic_energy_of_another_atom_eV": 42.8, "fs": 362, "steps": 194, "drift_in_energy_as_percent_of_the_kick": -0.5}, {"kick_eV": 67.5, "outcome": "no damage: the crystal healed", "farthest_move_of_the_struck_atom_Å": 3.18, "most_kinetic_energy_of_another_atom_eV": 47.5, "fs": 373, "steps": 198, "drift_in_energy_as_percent_of_the_kick": -0.6}, {"kick_eV": 74.0, "outcome": "damage (empty sites: 1 N; atoms between sites or sharing one: 1 N and 1 O; atoms that are shifted, but keep their neighbours: 1 Si)", "farthest_move_of_the_struck_atom_Å": 3.3, "most_kinetic_energy_of_another_atom_eV": 52.7, "stored_energy_eV": 9.47, "fs": 955, "steps": 379, "drift_in_energy_as_percent_of_the_kick": -0.7}], "course_of_the_weakest_damaging_kick_in_r²SCAN": {"kick_eV": 74.0, "columns": ["fs", "the struck atom's distance from its site, Å", "its kinetic energy, eV", "the cell's potential energy, eV"], "rows": [[2.48, 0.74, 40.41, 31.64], [3.66, 0.93, 4.19, 51.9], [5.24, 0.89, 7.1, 16.99], [8.16, 0.57, 14.32, 8.48], [11.78, 0.34, 14.17, 14.27], [17.74, 0.72, 12.58, 22.12], [26.08, 1.5, 5.55, 29.72], [38.86, 2.3, 2.39, 35.43], [58.28, 2.81, 0.73, 46.12], [88.49, 3.26, 0.13, 48.41], [130.7, 2.88, 0.27, 41.46], [195.63, 2.96, 0.02, 37.23], [291.66, 2.83, 0.07, 30.16], [437.78, 2.84, 0.08, 23.05], [655.94, 2.97, 0.05, 15.87]], "highest_potential_energy": {"eV": 51.9, "as_percent_of_the_kick": 70, "fs": 3.7, "the_struck_atom's_distance_from_its_site_Å": 0.93}, "most_kinetic_energy_of_another_atom": {"element": "Si", "eV": 52.74, "fs": 6.4}, "closest_approaches_Å": {"N–N": 1.39, "N–O": 1.37, "N–Si": 0.9, "O–O": 2.4, "O–Si": 1.4, "Si–Si": 1.83}, "error_of_the_PAW_files_for_two_free_atoms_that_close_as_percent_of_the_kick": {"N–N": 0.0, "N–O": 0.1, "N–Si": -1.6, "O–Si": 0.1}}, "what_it_leaves_in_r²SCAN": {"kick_eV": 74.0, "the_struck_atom_ends": "on another site of its own element, 2.9 Å from its start", "empty_sites": [{"element": "N", "from_the_struck_atom's_site_Å": 0.0}], "atoms_out_of_place": 3, "those_atoms": [{"atom": "another N (number 7)", "moved_Å": 2.99, "nearest_site": "O", "from_that_site_Å": 1.26, "from_the_nearest_empty_site_or_its_periodic_image_Å": 4.91, "shares_that_site_with_number": 58, "neighbours_Å": [["O", 1.44], ["Si", 1.74], ["Si", 1.85]]}, {"atom": "another Si (number 3)", "moved_Å": 1.34, "nearest_site": "Si", "from_that_site_Å": 1.34, "from_the_nearest_empty_site_or_its_periodic_image_Å": 3.07, "neighbours_Å": [["O", 1.61], ["N", 1.73], ["N", 1.77], ["N", 1.85], ["Si", 2.69], ["Si", 2.73]], "note": "It keeps the neighbours that it started with."}, {"atom": "another O (number 58)", "moved_Å": 0.77, "nearest_site": "O", "from_that_site_Å": 0.77, "from_the_nearest_empty_site_or_its_periodic_image_Å": 5.98, "shares_that_site_with_number": 7, "neighbours_Å": [["N", 1.44], ["Si", 1.66]]}], "atoms_that_took_a_like_atom's_site": 1, "stored_energy_eV": 9.47, "stored_as_percent_of_the_kick": 13}, "energies_by_method": {"about": "Single points in VASP, without spin, on the r²SCAN structures from the kick of 74.0 eV, each less the perfect cell's energy in the same method. They show how far the methods agree on the energies behind the threshold, and aren't thresholds themselves.", "potential_energy_of_its_highest_frame": {"r²SCAN": {"eV": 51.9}, "PBEsol": {"eV": 51.41, "percent_over_r²SCAN": -0.9}, "RPBE": {"eV": 51.8, "percent_over_r²SCAN": -0.2}, "HSE06": {"eV": 51.93, "percent_over_r²SCAN": 0.1}, "with_other_settings": {"r²SCAN on four k-points": {"eV": 51.9, "percent_over_r²SCAN": 0.0}}, "the_methods_agree_on_its_sign": true}, "energy_stored_in_the_relaxed_damage": {"r²SCAN": {"eV": 9.47}, "PBEsol": {"eV": 8.6, "percent_over_r²SCAN": -9.1}, "RPBE": {"eV": 8.56, "percent_over_r²SCAN": -9.6}, "HSE06": {"eV": 9.37, "percent_over_r²SCAN": -1.0}, "with_other_settings": {"r²SCAN on four k-points": {"eV": 9.47, "percent_over_r²SCAN": 0.0}}, "the_methods_agree_on_its_sign": true}, "spin": "In r²SCAN, a start from parallel moments on the atoms around the damage finds no lower state with spin."}, "projectiles_from_r²SCAN's_threshold_for_any_damage": {"about": "The least energy with which each could hand a free atom of this element 70.8 eV, in one head-on collision. These aren't a real ion's thresholds: it loses energy on its way in and pushes on several atoms at once, but in a compound can hand on more by way of another element's atom.", "ions_eV": {"H": 283.0, "He": 102.0, "B": 72.0, "F": 72.5, "Ar": 92.1, "As": 133.0, "Xe": 203.0}, "electron_keV": 339.0}, "structures": {"about": "Lengths are in Å, positions are Cartesian, and atoms are counted from 0.", "primitive_cell": {"symbols": ["Si", "Si", "Si", "Si", "N", "N", "N", "N", "O", "O"], "cell": [[4.4412, -2.7465, 0.0], [4.4412, 2.7465, 0.0], [0.0, 0.0, 4.8528]], "positions": [[1.5688, -0.8306, 0.0012], [7.3137, 0.8306, 2.4276], [7.3137, -0.8306, 0.0012], [1.5688, 0.8306, 2.4276], [1.9322, -0.6825, 1.6759], [6.9502, 0.6825, 4.1023], [6.9502, -0.6825, 1.6759], [1.9322, 0.6825, 4.1023], [4.4412, 1.5741, 4.5989], [4.4412, -1.5741, 2.1725]]}, "struck_atom_of_the_primitive_cell": 4, "supercell_in_primitive_vectors": [[2, 0, 2], [-2, -1, 1], [2, -2, -2]], "struck_atom_of_the_supercell": {"number": 4, "starts_at": [-6.95, -0.683, 6.529]}, "supercell_after_the_kick_of_74.0_eV": {"symbols": ["Si", "Si", "Si", "Si", "N", "N", "N", "N", "O", "O", "Si", "Si", "Si", "Si", "N", "N", "N", "N", "O", "O", "Si", "Si", "Si", "Si", "N", "N", "N", "N", "O", "O", "Si", "Si", "Si", "Si", "N", "N", "N", "N", "O", "O", "Si", "Si", "Si", "Si", "N", "N", "N", "N", "O", "O", "Si", "Si", "Si", "Si", "N", "N", "N", "N", "O", "O", "Si", "Si", "Si", "Si", "N", "N", "N", "N", "O", "O", "Si", "Si", "Si", "Si", "N", "N", "N", "N", "O", "O", "Si", "Si", "Si", "Si", "N", "N", "N", "N", "O", "O", "Si", "Si", "Si", "Si", "N", "N", "N", "N", "O", "O", "Si", "Si", "Si", "Si", "N", "N", "N", "N", "O", "O", "Si", "Si", "Si", "Si", "N", "N", "N", "N", "O", "O", "Si", "Si", "Si", "Si", "N", "N", "N", "N", "O", "O", "Si", "Si", "Si", "Si", "N", "N", "N", "N", "O", "O", "Si", "Si", "Si", "Si", "N", "N", "N", "N", "O", "O", "Si", "Si", "Si", "Si", "N", "N", "N", "N", "O", "O", "Si", "Si", "Si", "Si", "N", "N", "N", "N", "O", "O", "Si", "Si", "Si", "Si", "N", "N", "N", "N", "O", "O", "Si", "Si", "Si", "Si", "N", "N", "N", "N", "O", "O", "Si", "Si", "Si", "Si", "N", "N", "N", "N", "O", "O"], "cell": [[8.8825, -5.4931, 9.7056], [-13.3237, 2.7465, 4.8528], [0.0, -10.9861, -9.7056]], "positions": [[-7.18, -0.91, 5.04], [-1.51, 0.81, 7.27], [-1.67, -0.84, 4.85], [-7.73, 1.95, 7.89], [-6.95, 0.89, 9.02], [-1.76, 0.69, 8.96], [-1.99, -0.67, 6.53], [-8.17, 3.41, 8.94], [-4.26, 1.31, 9.52], [-4.5, -1.54, 6.96], [-6.99, -6.49, -0.08], [-1.56, -4.65, 2.43], [-1.53, -6.3, 0.0], [-7.31, -4.73, 2.37], [-6.92, -6.24, 1.63], [-1.93, -4.8, 4.1], [-1.89, -6.17, 1.67], [-6.97, -4.87, 4.06], [-4.45, -4.01, 4.58], [-4.39, -7.03, 2.2], [-2.87, -3.57, -0.02], [2.76, -1.89, 2.47], [2.94, -3.57, 0.06], [-2.91, -1.93, 2.4], [-2.51, -3.43, 1.66], [2.39, -2.06, 4.12], [2.49, -3.41, 1.71], [-2.6, -2.07, 4.09], [-0.11, -1.25, 4.65], [0.01, -4.29, 2.2], [-2.9, -3.59, 4.85], [2.92, -1.93, 7.29], [2.85, -3.55, 4.86], [-2.93, -1.89, 7.28], [-2.55, -3.41, 6.53], [2.56, -2.08, 8.98], [2.53, -3.44, 6.55], [-2.53, -2.03, 8.95], [0.03, -1.27, 9.46], [-0.01, -4.29, 7.05], [-2.89, -3.55, 9.71], [2.86, -1.95, 12.18], [2.88, -3.6, 9.74], [-2.85, -1.92, 12.13], [-2.49, -3.43, 11.38], [2.46, -2.1, 13.85], [2.54, -3.47, 11.43], [-2.48, -2.08, 13.8], [0.01, -1.14, 14.46], [0.04, -4.3, 12.0], [1.55, -0.84, -0.01], [7.56, 0.93, 2.43], [7.24, -0.82, 0.16], [1.44, 0.83, 2.42], [1.83, -0.68, 1.68], [7.6, 0.73, 4.17], [6.83, -0.52, 1.81], [1.68, 0.67, 4.12], [4.09, 1.62, 3.91], [4.33, -1.47, 2.3], [-2.9, -9.05, -4.81], [2.88, -7.44, -2.46], [2.69, -9.1, -4.93], [-2.73, -7.39, -2.44], [-2.41, -8.91, -3.16], [2.52, -7.59, -0.78], [2.55, -8.98, -3.22], [-2.46, -7.56, -0.75], [0.04, -6.62, -0.28], [0.05, -9.86, -2.75], [-2.74, -9.1, 0.01], [2.87, -7.42, 2.44], [2.87, -9.09, 0.0], [-2.82, -7.4, 2.43], [-2.43, -8.91, 1.68], [2.5, -7.56, 4.11], [2.52, -8.94, 1.68], [-2.49, -7.55, 4.11], [0.0, -6.65, 4.6], [0.03, -9.83, 2.2], [-2.86, -9.07, 4.86], [2.86, -7.4, 7.3], [2.87, -9.07, 4.88], [-2.87, -7.4, 7.28], [-2.49, -8.91, 6.53], [2.49, -7.57, 8.97], [2.47, -8.9, 6.55], [-2.52, -7.53, 8.96], [-0.01, -6.66, 9.43], [-0.01, -9.87, 7.02], [1.55, -6.29, -4.85], [7.29, -4.7, -2.43], [7.31, -6.35, -4.86], [1.63, -4.65, -2.4], [1.93, -6.18, -3.18], [6.96, -4.87, -0.76], [6.95, -6.22, -3.19], [2.05, -4.82, -0.74], [4.53, -3.91, 0.02], [4.45, -7.11, -2.73], [1.62, -6.33, -0.01], [7.23, -4.61, 2.24], [7.31, -6.39, -0.04], [1.57, -4.67, 2.44], [1.94, -6.18, 1.68], [6.86, -4.71, 3.96], [6.94, -6.21, 1.63], [1.95, -4.82, 4.12], [4.43, -3.75, 4.56], [4.43, -7.06, 2.17], [1.57, -6.32, 4.87], [7.31, -4.64, 7.24], [7.26, -6.23, 4.77], [1.56, -4.66, 7.3], [1.92, -6.17, 6.55], [6.94, -4.8, 8.92], [6.9, -6.12, 6.46], [1.92, -4.81, 8.98], [4.43, -3.96, 9.42], [4.43, -7.09, 7.01], [1.56, -6.33, 9.73], [7.22, -4.67, 12.12], [7.3, -6.31, 9.68], [1.6, -4.7, 12.24], [1.9, -6.2, 11.42], [6.85, -4.82, 13.8], [6.91, -6.18, 11.36], [1.99, -4.87, 13.94], [4.39, -3.86, 14.54], [4.41, -7.09, 11.83], [6.01, -3.44, 4.77], [11.79, -1.93, 7.3], [11.8, -3.59, 4.85], [6.06, -1.9, 7.25], [6.41, -3.39, 6.46], [11.4, -2.07, 8.96], [11.42, -3.43, 6.53], [6.38, -2.07, 8.94], [8.9, -1.19, 9.45], [8.9, -4.34, 7.01], [1.44, -11.84, -4.81], [7.38, -10.16, -2.4], [7.58, -11.84, -4.79], [1.61, -10.2, -2.43], [1.93, -11.71, -3.17], [6.97, -10.32, -0.74], [7.09, -11.68, -3.14], [1.93, -10.33, -0.75], [4.43, -9.47, -0.28], [4.48, -12.54, -2.7], [1.59, -11.85, 0.01], [7.31, -10.16, 2.41], [7.33, -11.84, 0.0], [1.6, -10.18, 2.44], [1.94, -11.7, 1.69], [6.93, -10.29, 4.09], [6.95, -11.69, 1.67], [1.96, -10.32, 4.12], [4.45, -9.37, 4.64], [4.42, -12.53, 2.24], [1.6, -11.81, 4.91], [7.38, -10.12, 7.28], [7.32, -11.8, 4.84], [1.57, -10.16, 7.31], [2.08, -11.61, 6.56], [6.97, -10.29, 8.94], [7.08, -11.64, 6.53], [1.96, -10.37, 8.97], [4.44, -9.42, 9.43], [4.63, -12.51, 6.82], [6.0, -9.1, -0.01], [11.74, -7.38, 2.43], [11.76, -9.06, 0.01], [6.0, -7.42, 2.4], [6.35, -8.94, 1.66], [11.36, -7.54, 4.1], [11.39, -8.9, 1.68], [6.38, -7.53, 4.07], [8.85, -6.55, 4.57], [8.88, -9.81, 2.17], [6.03, -9.04, 4.85], [11.79, -7.4, 7.31], [11.75, -9.04, 4.85], [6.02, -7.39, 7.24], [6.43, -8.9, 6.51], [11.41, -7.57, 8.98], [11.45, -8.92, 6.54], [6.37, -7.55, 8.92], [8.87, -6.66, 9.4], [8.95, -9.74, 7.09], [5.99, -14.56, -0.02], [11.73, -12.92, 2.43], [11.74, -14.57, 0.03], [5.99, -12.9, 2.44], [6.3, -14.41, 1.67], [11.32, -13.04, 4.1], [11.27, -14.41, 1.68], [6.37, -13.05, 4.11], [8.88, -12.13, 4.55], [8.77, -15.28, 2.13]]}}, "run_times": ["r²SCAN relaxation of the crystal's own cell in VASP (10 atoms): 422 s on 16 vCPUs (Intel Xeon).", "r²SCAN relaxation in VASP (200 atoms): 617 s on 32 vCPUs (Intel Xeon).", "a leg of a r²SCAN trajectory in VASP, 52 runs (200 atoms): 203 to 4,652 s each on 32 vCPUs (AMD EPYC, Intel Xeon).", "r²SCAN relaxation after a trajectory, in VASP (200 atoms): 238 s on 32 vCPUs (AMD EPYC).", "single points in VASP (r²SCAN, PBEsol, RPBE), 3 runs (200 atoms): 270 to 409 s each on 32 vCPUs (AMD EPYC).", "single point in VASP (r²SCAN), 4 runs (200 atoms): 244 to 812 s each on 32 vCPUs (AMD EPYC, Intel Xeon).", "single points in VASP (r²SCAN, HSE06), 3 runs (200 atoms): 1,570 to 1,920 s each on 32 vCPUs (AMD EPYC).", "r²SCAN single point in VASP, with Bader's charges by critic2 (200 atoms): 233 s on 32 vCPUs (AMD EPYC)."]}